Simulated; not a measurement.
{"property": "core-level binding energies and their shifts (XPS)", "surface": "bare Cu(110)", "species": "What this step leaves on the surface.", "step": "Dissociative adsorption, on bare Cu(110): N₂H₄ dissociates at a bond to H", "equation": "N₂H₄ → NHNH₂* + H*", "notation": "A star marks what is bound to the surface.", "molecules": ["N₂H₄, hydrazine"], "structure_from": "r²SCAN+rVV10 in our DFT code relaxed it, after a search with a learned potential. In that functional the step's energy is -1.29 eV, where a negative one is downhill. That doesn't show that the step occurs, and the product may have lower forms.", "series": ["Core levels after a step on several surfaces: N₂H₄ dissociates at a bond to H, changing the surface", "Core levels after a step on bare Cu(110): HY dissociates at a bond to H, changing the molecule HY"], "slab": "The slab was cut from the bulk crystal, with 6 atomic layers. The lowest 2 are held at the bulk's places. Here its cell has 72 Cu, 2 N and 4 H in all, on 1.08 nm², which makes 0.93 of the added species per nm².", "definition": "A binding energy is the energy that takes one electron out of that atom's core shell, with the other electrons relaxed and the nuclei held, as in the main line of an X-ray photoelectron spectrum (XPS). It counts from the Fermi level. For a shift from a gas, the clean face's work function is added. A shift is this line less the other, so that a positive one is a higher binding energy. Its initial-state part is the change in the depth of the shell's Kohn–Sham level without a hole, and its final-state part is the rest, which is negative where the hole is better screened. Satellites, multiplets and vibrations are left out.", "method": "Plane-wave PAW DFT in VASP 6.6.1, in r²SCAN, RPBE and PBEsol, all on that one structure, with a cutoff of 450 eV, real-space projectors, Gaussian smearing of 0.15 eV, a shifted 4×4 mesh, and the Coulomb kernel cut off across the vacuum. The PAW files are Cu, N_GW and H. Each energy is the difference of two self-consistent total energies, with and without the hole (ΔSCF). The hole is spherical and has no spin, and the rest of the core is frozen. The runs have no spin. The electron goes to the Fermi level. Our own classical correction, for a charge and its mirror image with the calculated dipole, takes out the repulsion of the hole's periodic images. Charges are Bader's, from critic2, and count the hole's own. They're only a rough guide to a shift, since a hole makes its atom's basin swell, and the border between two atoms of one element moves easily. So a species' gain of Bader electrons overstates what the hole draws from the slab, most of all where its atom is bonded to the surface. A bond here is a distance within about 0.4 Å of the sum of two covalent radii.", "scale": "The calculation gives only differences, so each functional is made to match one measured line of each element, which no shift depends on: N 1s at 405.52 eV in NH3 gas (as given by Jana and Herbert, 2023); Cu 2p3/2 at 932.7 eV from the Fermi level in copper (as given by the X-Ray Data Booklet).", "known_errors": "Our lab check was on faces of metals, clean and with atoms or small molecules. r²SCAN missed 19 measured shifts of the substrate's own top atoms by 0.07 eV on average, or 20% of their mean size (RPBE by 0.06 eV and PBEsol by 0.06 eV), and by 0.1 at most, and had the right sign in 15 of the 15 of 0.2 eV or more. It missed 34 binding energies by 0.20 eV on average, or 0.05% (RPBE by 0.26 eV and PBEsol by 0.27 eV), and by 0.7 at most. In a change of those from one species or surface to another it missed by 0.29 eV, or 23% of the changes' mean size. That met our own marks. On the molecules by which we chose the PAW files, r²SCAN's shifts differed on average from those of all-electron PySCF, whose whole core relaxes, by 0.04 eV for N (1%; 8 molecules; 0.02 eV in the final-state part alone) and 0.09 eV for Cu (16%; 3 molecules; 0.10 eV in the final-state part alone). In tests on Al, Cu or Ru, a line moved by 0.02 eV on average and 0.07 at most with the holes twice as far apart, at the same coverage (6 holes, in PBEsol); by 0.01 eV on average and 0.02 at most with a finer k-mesh (6 holes, in PBEsol); by 0.04 eV on average and 0.14 at most with a cutoff of 600 eV and exact projectors (6 holes, in r²SCAN). At the top of a tall species the holes' distance moved one by 0.11 eV. No thicker slab of a metal was tested. No shift of a surface species from a free molecule was checked against measurements, and such a one also has the error of the face's vacuum level. The lines are for this coverage, and include the field of the species in the other cells. In three PBEsol tests outside metals, a quarter of the coverage moved a line by 0.14 to 0.37 eV, or 14 to 27% of the species' change to the vacuum level. A line also depends on its structure: bonds 0.02 Å shorter moved one molecule's Hf 4f by 0.22 eV.", "substrate": {"about": "Its own lines are of a hole in a supercell of 64 atoms of the bulk crystal, at the slab's calculated lattice. The scales' crystals have lattices of their own, so even a pure metal's line can differ a little from the one that sets its scale.", "binding_energy_eV": {"Cu 2p3/2": {"r²SCAN": 932.8, "RPBE": 932.81, "PBEsol": 932.81}}, "clean_face's_work_function_eV": {"r²SCAN": 4.47, "RPBE": 4.26, "PBEsol": 4.56}, "work_function_with_the_species_in_r²SCAN_eV": 3.73}, "lines": [{"line": "N 1s", "atom": "N1", "which_is": "N in H3N2, bonded to H and N, and to 2 Cu of the surface", "atoms_like_it_with_itself": 1, "bond_lengths_ang": {"H": [1.02], "N": [1.47], "surface Cu": [1.94, 2.02]}, "height_over_the_clean_face's_outermost_heavy_atom_ang": 1.5, "binding_energy_eV": {"r²SCAN": 398.77, "RPBE": 398.79, "PBEsol": 398.92}, "shifts": [{"from": "free N2H4's N bonded to 2 H and N", "eV": {"r²SCAN": -2.71, "RPBE": -2.87, "PBEsol": -2.53}, "initial-state_part_in_r²SCAN_eV": 1.27, "final-state_part_in_r²SCAN_eV": -3.98}], "in_r²SCAN": {"bader_charge_without_and_with_the_hole_e": [-0.83, -0.86], "species'_gain_of_bader_electrons_with_the_hole": 0.58, "correction_for_the_hole's_images_already_included_eV": -0.01}}, {"line": "N 1s", "atom": "N2", "which_is": "N in H3N2, bonded to 2 H and N, and to Cu of the surface", "atoms_like_it_with_itself": 1, "bond_lengths_ang": {"H": [1.02, 1.02], "N": [1.47], "surface Cu": [2.16]}, "height_over_the_clean_face's_outermost_heavy_atom_ang": 1.8, "binding_energy_eV": {"r²SCAN": 400.31, "RPBE": 400.29, "PBEsol": 400.33}, "shifts": [{"from": "free N2H4's N bonded to 2 H and N", "eV": {"r²SCAN": -1.17, "RPBE": -1.37, "PBEsol": -1.11}, "initial-state_part_in_r²SCAN_eV": 2.36, "final-state_part_in_r²SCAN_eV": -3.53}], "in_r²SCAN": {"bader_charge_without_and_with_the_hole_e": [-0.82, -0.98], "species'_gain_of_bader_electrons_with_the_hole": 0.56, "correction_for_the_hole's_images_already_included_eV": -0.01}}, {"line": "Cu 2p3/2", "atom": "Cu3", "which_is": "surface Cu bonded to 7 Cu, and to N of the species", "atoms_like_it_with_itself": 3, "bond_lengths_ang": {"Cu": "2.46 to 2.60", "species N": [2.16]}, "height_over_the_clean_face's_outermost_heavy_atom_ang": 0.1, "binding_energy_eV": {"r²SCAN": 932.43, "RPBE": 932.43, "PBEsol": 932.43}, "shifts": [{"from": "the substrate's own line", "eV": {"r²SCAN": -0.37, "RPBE": -0.38, "PBEsol": -0.38}, "initial-state_part_in_r²SCAN_eV": -0.55, "final-state_part_in_r²SCAN_eV": 0.18}], "in_r²SCAN": {"bader_charge_without_and_with_the_hole_e": [0.16, 0.63], "range_of_the_like_atoms'_initial-state_shifts_from_this_one_eV": [-0.02, 0.16], "correction_for_the_hole's_images_already_included_eV": 0.0}}, {"line": "Cu 2p3/2", "atom": "Cu4", "which_is": "surface Cu bonded to H and 11 Cu", "atoms_like_it_with_itself": 1, "bond_lengths_ang": {"H": [1.88], "Cu": "2.46 to 2.62"}, "height_over_the_clean_face's_outermost_heavy_atom_ang": -1.0, "binding_energy_eV": {"r²SCAN": 932.72, "RPBE": 932.73, "PBEsol": 932.73}, "shifts": [{"from": "the substrate's own line", "eV": {"r²SCAN": -0.08, "RPBE": -0.08, "PBEsol": -0.08}, "initial-state_part_in_r²SCAN_eV": -0.12, "final-state_part_in_r²SCAN_eV": 0.04}], "in_r²SCAN": {"bader_charge_without_and_with_the_hole_e": [0.08, 0.6], "correction_for_the_hole's_images_already_included_eV": 0.0}}, {"line": "Cu 2p3/2", "atom": "Cu5", "which_is": "surface Cu bonded to H and 7 Cu", "atoms_like_it_with_itself": 2, "bond_lengths_ang": {"H": [1.69], "Cu": "2.45 to 2.52"}, "height_over_the_clean_face's_outermost_heavy_atom_ang": 0.0, "binding_energy_eV": {"r²SCAN": 932.6, "RPBE": 932.62, "PBEsol": 932.61}, "shifts": [{"from": "the substrate's own line", "eV": {"r²SCAN": -0.2, "RPBE": -0.19, "PBEsol": -0.2}, "initial-state_part_in_r²SCAN_eV": -0.39, "final-state_part_in_r²SCAN_eV": 0.19}], "in_r²SCAN": {"bader_charge_without_and_with_the_hole_e": [0.08, 0.53], "correction_for_the_hole's_images_already_included_eV": 0.0}}], "agreement_of_the_functionals": {"shifts_whose_sign_they_agree_on": 4, "shifts_whose_sign_they_disagree_on": 0, "other_shifts_within_0.1_eV_of_zero_in_one_or_more": 1, "their_mean_span": "0.12 eV, or 14% of the shifts' mean size"}, "clean_face's_top_atoms'_binding_energies_in_r²SCAN_eV": ["Cu bonded to 7 Cu, 0.0 Å deep: 932.38", "Cu bonded to 11 Cu, 1.1 Å deep: 932.71", "Cu bonded to 12 Cu, 2.5 Å deep: 932.77"], "structure": {"about": "In Å, with z along the outward normal. The atoms with lines are numbered, and the rest of the species and the slab's nearest atoms follow.", "cell_ang": [[10.07, 0.0, 0.0], [0.0, 10.681, 0.0], [0.0, 0.0, 19.0]], "atoms": ["N1 0.00 0.00 0.00", "N2 -0.32 -1.40 0.30", "Cu3 -0.93 -2.65 -1.34", "Cu4 0.24 2.52 -2.50", "Cu5 1.49 4.35 -1.42", "H 0.03 0.51 0.88", "H -1.14 -1.42 0.91", "H 0.45 -1.81 0.83", "H 0.24 3.38 -0.84", "Cu -1.13 0.74 -1.40", "Cu 1.44 0.56 -1.30", "Cu 2.76 6.08 -2.59", "Cu 0.25 -1.03 -2.77", "Cu -1.02 4.33 -1.43", "Cu 1.49 4.33 -3.90", "Cu 2.73 2.51 -2.55", "Cu 0.23 6.15 -2.59", "Cu -2.31 -1.02 -2.66", "Cu 1.56 -2.79 -1.52", "Cu 4.01 4.33 -1.46", "Cu 1.49 0.80 -3.86", "Cu -1.04 -2.80 -3.88", "Cu -2.30 2.54 -2.61", "Cu -1.03 0.80 -3.89", "Cu -2.24 -4.53 -2.53", "Cu -3.52 -2.77 -1.46", "Cu 0.23 2.56 -5.12", "Cu -1.03 4.34 -3.89", "Cu 4.00 4.32 -3.90", "Cu 1.50 -2.81 -3.94"]}, "run_times": ["the ground state of a slab in VASP, in PBEsol and then RPBE and then r²SCAN (78 atoms): 2,163 s on 16 vCPUs (AMD EPYC).", "a core hole of a slab in VASP, in PBEsol and then RPBE and then r²SCAN, 5 runs (78 atoms): 1,604 to 2,207 s each on 16 vCPUs (AMD EPYC, Intel Xeon)."]}